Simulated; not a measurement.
{"series": "Core levels after adsorption of Hhfac on the bare (110) faces of zinc-blende semiconductors", "what_changes": "the compound", "about": "These values are gathered from the members' own records, and the series may have further members that aren't given here. A pair of members is compared in the methods that have both. The methods disagree on it if two put it in opposite orders, each by more than any stated margin, and it's otherwise too close to tell if one is within that margin. Signs are counted likewise. A percentage is null where the mean size is within the margin. Agreement between methods doesn't show that they're right.", "quantities": [{"quantity": "O 1s binding energy from the clean face's vacuum level, in eV", "methods_and_checks": ["Plane-wave PAW DFT in VASP 6.6.1, as the difference of total energies with and without a core hole, corrected on a surface for the hole's periodic images. Each functional takes the same structure, which r²SCAN+rVV10 in our DFT code relaxed, mostly from a learned potential's proposal. Each element's binding energies are tied to one measured line, so the functionals' agreement on their size shows little, and it's their changes between members that test them. The runs have a frozen core, and on our test molecules r²SCAN's 2p shifts of Al, Si, P and S were on average 6 to 7% larger than all-electron PySCF's, by up to 0.6 eV, and some metals' were off by as large a share or more. A small shift whose initial- and final-state parts nearly cancel can be off by a larger one. A member with unlike atoms of an element gives the sort that its note names. Unless the quantity names an element, that atom can be of another element from one member to the next, as the one that binds comes first. Outside metals each face has its own zero, its vacuum level, so a change of binding energy between faces includes that of their potentials, and spectra wouldn't show it as it stands. Members can differ in their site and coverage, and their own records have the known errors."], "members": [{"member": "bare GaAs(110)", "note": "1s of O in Hhfac, bonded to C, and to Ga of the surface; its sort is unchecked against measurements", "r²SCAN": 536.17, "HSE06": 536.07, "PBEsol": 536.22}, {"member": "bare InP(110)", "note": "1s of O in Hhfac, bonded to C, and to In of the surface; its sort is unchecked against measurements", "r²SCAN": 536.09, "HSE06": 535.96, "PBEsol": 536.14}, {"member": "bare In₀.₅Ga₀.₅As(110)", "note": "1s of O in Hhfac, bonded to C, and to Ga of the surface; its sort is unchecked against measurements", "r²SCAN": 536.28, "HSE06": 536.18, "PBEsol": 536.34}], "agreement": {"margin": 0.1, "all methods": {"on_each_member's_sign": {"agree": 3, "disagree": 0}, "on_each_pair's_order": {"agree": 2, "disagree": 0, "too_close_to_tell": 1}}, "HSE06 against r²SCAN": {"on_each_member's_sign": {"agree": 3, "disagree": 0}, "on_each_pair's_order": {"agree": 2, "disagree": 0, "too_close_to_tell": 1}, "mean_difference": -0.11, "mean_absolute_difference_as_percent_of_the_mean_size": 0.0, "mean_absolute_difference_in_changes_between_members_as_percent_of_their_mean_size": 15.8}, "PBEsol against r²SCAN": {"on_each_member's_sign": {"agree": 3, "disagree": 0}, "on_each_pair's_order": {"agree": 2, "disagree": 0, "too_close_to_tell": 1}, "mean_difference": 0.0533, "mean_absolute_difference_as_percent_of_the_mean_size": 0.0, "mean_absolute_difference_in_changes_between_members_as_percent_of_their_mean_size": 5.3}}}, {"quantity": "shift from free Hhfac's O bonded to C, in eV", "methods_and_checks": ["Plane-wave PAW DFT in VASP 6.6.1, as the difference of total energies with and without a core hole, corrected on a surface for the hole's periodic images. Each functional takes the same structure, which r²SCAN+rVV10 in our DFT code relaxed, mostly from a learned potential's proposal. Each element's binding energies are tied to one measured line, so the functionals' agreement on their size shows little, and it's their changes between members that test them. The runs have a frozen core, and on our test molecules r²SCAN's 2p shifts of Al, Si, P and S were on average 6 to 7% larger than all-electron PySCF's, by up to 0.6 eV, and some metals' were off by as large a share or more. A small shift whose initial- and final-state parts nearly cancel can be off by a larger one. A member with unlike atoms of an element gives the sort that its note names. Unless the quantity names an element, that atom can be of another element from one member to the next, as the one that binds comes first. Outside metals each face has its own zero, its vacuum level, so a change of binding energy between faces includes that of their potentials, and spectra wouldn't show it as it stands. Members can differ in their site and coverage, and their own records have the known errors."], "members": [{"member": "bare GaAs(110)", "note": "1s of O in Hhfac, bonded to C, and to Ga of the surface; counted from free Hhfac's O bonded to C; its sort is unchecked against measurements", "r²SCAN": -2.74, "HSE06": -2.84, "PBEsol": -2.73}, {"member": "bare InP(110)", "note": "1s of O in Hhfac, bonded to C, and to In of the surface; counted from free Hhfac's O bonded to C; its sort is unchecked against measurements", "r²SCAN": -2.82, "HSE06": -2.96, "PBEsol": -2.8}, {"member": "bare In₀.₅Ga₀.₅As(110)", "note": "1s of O in Hhfac, bonded to C, and to Ga of the surface; counted from free Hhfac's O bonded to C; its sort is unchecked against measurements", "r²SCAN": -2.62, "HSE06": -2.73, "PBEsol": -2.6}], "agreement": {"margin": 0.1, "all methods": {"on_each_member's_sign": {"agree": 3, "disagree": 0}, "on_each_pair's_order": {"agree": 2, "disagree": 0, "too_close_to_tell": 1}}, "HSE06 against r²SCAN": {"on_each_member's_sign": {"agree": 3, "disagree": 0}, "on_each_pair's_order": {"agree": 2, "disagree": 0, "too_close_to_tell": 1}, "mean_difference": -0.117, "mean_absolute_difference_as_percent_of_the_mean_size": 4.3, "mean_absolute_difference_in_changes_between_members_as_percent_of_their_mean_size": 20.0}, "PBEsol against r²SCAN": {"on_each_member's_sign": {"agree": 3, "disagree": 0}, "on_each_pair's_order": {"agree": 2, "disagree": 0, "too_close_to_tell": 1}, "mean_difference": 0.0167, "mean_absolute_difference_as_percent_of_the_mean_size": 0.6, "mean_absolute_difference_in_changes_between_members_as_percent_of_their_mean_size": 5.0}}}, {"quantity": "C 1s binding energy from the clean face's vacuum level, in eV", "methods_and_checks": ["Plane-wave PAW DFT in VASP 6.6.1, as the difference of total energies with and without a core hole, corrected on a surface for the hole's periodic images. Each functional takes the same structure, which r²SCAN+rVV10 in our DFT code relaxed, mostly from a learned potential's proposal. Each element's binding energies are tied to one measured line, so the functionals' agreement on their size shows little, and it's their changes between members that test them. The runs have a frozen core, and on our test molecules r²SCAN's 2p shifts of Al, Si, P and S were on average 6 to 7% larger than all-electron PySCF's, by up to 0.6 eV, and some metals' were off by as large a share or more. A small shift whose initial- and final-state parts nearly cancel can be off by a larger one. A member with unlike atoms of an element gives the sort that its note names. Unless the quantity names an element, that atom can be of another element from one member to the next, as the one that binds comes first. Outside metals each face has its own zero, its vacuum level, so a change of binding energy between faces includes that of their potentials, and spectra wouldn't show it as it stands. Members can differ in their site and coverage, and their own records have the known errors."], "members": [{"member": "bare GaAs(110)", "note": "1s of C in Hhfac, bonded to O and 2 C, and to As of the surface; its sort is unchecked against measurements", "r²SCAN": 291.56, "HSE06": 291.67, "PBEsol": 291.51}, {"member": "bare InP(110)", "note": "1s of C in Hhfac, bonded to O and 2 C, and to P of the surface; its sort is unchecked against measurements", "r²SCAN": 291.84, "HSE06": 291.92, "PBEsol": 291.79}, {"member": "bare In₀.₅Ga₀.₅As(110)", "note": "1s of C in Hhfac, bonded to O and 2 C, and to As of the surface; its sort is unchecked against measurements", "r²SCAN": 291.56, "HSE06": 291.66, "PBEsol": 291.5}], "agreement": {"margin": 0.1, "all methods": {"on_each_member's_sign": {"agree": 3, "disagree": 0}, "on_each_pair's_order": {"agree": 2, "disagree": 0, "too_close_to_tell": 1}}, "HSE06 against r²SCAN": {"on_each_member's_sign": {"agree": 3, "disagree": 0}, "on_each_pair's_order": {"agree": 2, "disagree": 0, "too_close_to_tell": 1}, "mean_difference": 0.0967, "mean_absolute_difference_as_percent_of_the_mean_size": 0.0, "mean_absolute_difference_in_changes_between_members_as_percent_of_their_mean_size": 10.7}, "PBEsol against r²SCAN": {"on_each_member's_sign": {"agree": 3, "disagree": 0}, "on_each_pair's_order": {"agree": 2, "disagree": 0, "too_close_to_tell": 1}, "mean_difference": -0.0533, "mean_absolute_difference_as_percent_of_the_mean_size": 0.0, "mean_absolute_difference_in_changes_between_members_as_percent_of_their_mean_size": 3.6}}}, {"quantity": "shift from free Hhfac's C bonded to O and 2 C, in eV", "methods_and_checks": ["Plane-wave PAW DFT in VASP 6.6.1, as the difference of total energies with and without a core hole, corrected on a surface for the hole's periodic images. Each functional takes the same structure, which r²SCAN+rVV10 in our DFT code relaxed, mostly from a learned potential's proposal. Each element's binding energies are tied to one measured line, so the functionals' agreement on their size shows little, and it's their changes between members that test them. The runs have a frozen core, and on our test molecules r²SCAN's 2p shifts of Al, Si, P and S were on average 6 to 7% larger than all-electron PySCF's, by up to 0.6 eV, and some metals' were off by as large a share or more. A small shift whose initial- and final-state parts nearly cancel can be off by a larger one. A member with unlike atoms of an element gives the sort that its note names. Unless the quantity names an element, that atom can be of another element from one member to the next, as the one that binds comes first. Outside metals each face has its own zero, its vacuum level, so a change of binding energy between faces includes that of their potentials, and spectra wouldn't show it as it stands. Members can differ in their site and coverage, and their own records have the known errors."], "members": [{"member": "bare GaAs(110)", "note": "1s of C in Hhfac, bonded to O and 2 C, and to As of the surface; counted from free Hhfac's C bonded to O and 2 C (the one at 294.33 eV in r²SCAN, 1.31, 1.36 and 1.52 Å from its heavy neighbours); its sort is unchecked against measurements", "r²SCAN": -2.76, "HSE06": -2.81, "PBEsol": -2.75}, {"member": "bare InP(110)", "note": "1s of C in Hhfac, bonded to O and 2 C, and to P of the surface; counted from free Hhfac's C bonded to O and 2 C (the one at 294.33 eV in r²SCAN, 1.31, 1.36 and 1.52 Å from its heavy neighbours); its sort is unchecked against measurements", "r²SCAN": -2.49, "HSE06": -2.56, "PBEsol": -2.47}, {"member": "bare In₀.₅Ga₀.₅As(110)", "note": "1s of C in Hhfac, bonded to O and 2 C, and to As of the surface; counted from free Hhfac's C bonded to O and 2 C (the one at 294.33 eV in r²SCAN, 1.31, 1.36 and 1.52 Å from its heavy neighbours); its sort is unchecked against measurements", "r²SCAN": -2.77, "HSE06": -2.82, "PBEsol": -2.76}], "agreement": {"margin": 0.1, "all methods": {"on_each_member's_sign": {"agree": 3, "disagree": 0}, "on_each_pair's_order": {"agree": 2, "disagree": 0, "too_close_to_tell": 1}}, "HSE06 against r²SCAN": {"on_each_member's_sign": {"agree": 3, "disagree": 0}, "on_each_pair's_order": {"agree": 2, "disagree": 0, "too_close_to_tell": 1}, "mean_difference": -0.0567, "mean_absolute_difference_as_percent_of_the_mean_size": 2.1, "mean_absolute_difference_in_changes_between_members_as_percent_of_their_mean_size": 7.1}, "PBEsol against r²SCAN": {"on_each_member's_sign": {"agree": 3, "disagree": 0}, "on_each_pair's_order": {"agree": 2, "disagree": 0, "too_close_to_tell": 1}, "mean_difference": 0.0133, "mean_absolute_difference_as_percent_of_the_mean_size": 0.5, "mean_absolute_difference_in_changes_between_members_as_percent_of_their_mean_size": 3.6}}}, {"quantity": "F 1s binding energy from the clean face's vacuum level, in eV", "methods_and_checks": ["Plane-wave PAW DFT in VASP 6.6.1, as the difference of total energies with and without a core hole, corrected on a surface for the hole's periodic images. Each functional takes the same structure, which r²SCAN+rVV10 in our DFT code relaxed, mostly from a learned potential's proposal. Each element's binding energies are tied to one measured line, so the functionals' agreement on their size shows little, and it's their changes between members that test them. The runs have a frozen core, and on our test molecules r²SCAN's 2p shifts of Al, Si, P and S were on average 6 to 7% larger than all-electron PySCF's, by up to 0.6 eV, and some metals' were off by as large a share or more. A small shift whose initial- and final-state parts nearly cancel can be off by a larger one. A member with unlike atoms of an element gives the sort that its note names. Unless the quantity names an element, that atom can be of another element from one member to the next, as the one that binds comes first. Outside metals each face has its own zero, its vacuum level, so a change of binding energy between faces includes that of their potentials, and spectra wouldn't show it as it stands. Members can differ in their site and coverage, and their own records have the known errors."], "members": [{"member": "bare GaAs(110)", "note": "1s of F in Hhfac, bonded to C; the mean of 3 at 692.28 and 3 at 692.67 in r²SCAN; its sort is unchecked against measurements", "r²SCAN": 692.47, "HSE06": 692.46, "PBEsol": 692.41}, {"member": "bare InP(110)", "note": "1s of F in Hhfac, bonded to C; its sort is unchecked against measurements", "r²SCAN": 692.62, "HSE06": 692.6, "PBEsol": 692.57}, {"member": "bare In₀.₅Ga₀.₅As(110)", "note": "1s of F in Hhfac, bonded to C; its sort is unchecked against measurements", "r²SCAN": 692.61, "HSE06": 692.6, "PBEsol": 692.55}], "agreement": {"margin": 0.1, "all methods": {"on_each_member's_sign": {"agree": 3, "disagree": 0}, "on_each_pair's_order": {"agree": 2, "disagree": 0, "too_close_to_tell": 1}}, "HSE06 against r²SCAN": {"on_each_member's_sign": {"agree": 3, "disagree": 0}, "on_each_pair's_order": {"agree": 2, "disagree": 0, "too_close_to_tell": 1}, "mean_difference": -0.0133, "mean_absolute_difference_as_percent_of_the_mean_size": 0.0, "mean_absolute_difference_in_changes_between_members_as_percent_of_their_mean_size": null}, "PBEsol against r²SCAN": {"on_each_member's_sign": {"agree": 3, "disagree": 0}, "on_each_pair's_order": {"agree": 2, "disagree": 0, "too_close_to_tell": 1}, "mean_difference": -0.0567, "mean_absolute_difference_as_percent_of_the_mean_size": 0.0, "mean_absolute_difference_in_changes_between_members_as_percent_of_their_mean_size": null}}}, {"quantity": "shift from free Hhfac's F bonded to C, in eV", "methods_and_checks": ["Plane-wave PAW DFT in VASP 6.6.1, as the difference of total energies with and without a core hole, corrected on a surface for the hole's periodic images. Each functional takes the same structure, which r²SCAN+rVV10 in our DFT code relaxed, mostly from a learned potential's proposal. Each element's binding energies are tied to one measured line, so the functionals' agreement on their size shows little, and it's their changes between members that test them. The runs have a frozen core, and on our test molecules r²SCAN's 2p shifts of Al, Si, P and S were on average 6 to 7% larger than all-electron PySCF's, by up to 0.6 eV, and some metals' were off by as large a share or more. A small shift whose initial- and final-state parts nearly cancel can be off by a larger one. A member with unlike atoms of an element gives the sort that its note names. Unless the quantity names an element, that atom can be of another element from one member to the next, as the one that binds comes first. Outside metals each face has its own zero, its vacuum level, so a change of binding energy between faces includes that of their potentials, and spectra wouldn't show it as it stands. Members can differ in their site and coverage, and their own records have the known errors."], "members": [{"member": "bare GaAs(110)", "note": "1s of F in Hhfac, bonded to C; the mean of 3 at -2.14 and 3 at -1.89 in r²SCAN; counted from free Hhfac's F bonded to C (the mean of 3 such atoms, at 694.42 eV in r²SCAN) and free Hhfac's F bonded to C (the mean of 3 such atoms, at 694.56 eV in r²SCAN, which lie from 694.52 to 694.63); its sort is unchecked against measurements", "r²SCAN": -2.02, "HSE06": -2.07, "PBEsol": -2.03}, {"member": "bare InP(110)", "note": "1s of F in Hhfac, bonded to C; counted from free Hhfac's F bonded to C (the mean of 6 such atoms, at 694.49 eV in r²SCAN, which lie from 694.41 to 694.63); its sort is unchecked against measurements", "r²SCAN": -1.87, "HSE06": -1.93, "PBEsol": -1.88}, {"member": "bare In₀.₅Ga₀.₅As(110)", "note": "1s of F in Hhfac, bonded to C; counted from free Hhfac's F bonded to C (the mean of 6 such atoms, at 694.49 eV in r²SCAN, which lie from 694.41 to 694.63); its sort is unchecked against measurements", "r²SCAN": -1.88, "HSE06": -1.93, "PBEsol": -1.9}], "agreement": {"margin": 0.1, "all methods": {"on_each_member's_sign": {"agree": 3, "disagree": 0}, "on_each_pair's_order": {"agree": 2, "disagree": 0, "too_close_to_tell": 1}}, "HSE06 against r²SCAN": {"on_each_member's_sign": {"agree": 3, "disagree": 0}, "on_each_pair's_order": {"agree": 2, "disagree": 0, "too_close_to_tell": 1}, "mean_difference": -0.0533, "mean_absolute_difference_as_percent_of_the_mean_size": 2.8, "mean_absolute_difference_in_changes_between_members_as_percent_of_their_mean_size": null}, "PBEsol against r²SCAN": {"on_each_member's_sign": {"agree": 3, "disagree": 0}, "on_each_pair's_order": {"agree": 2, "disagree": 0, "too_close_to_tell": 1}, "mean_difference": -0.0133, "mean_absolute_difference_as_percent_of_the_mean_size": 0.7, "mean_absolute_difference_in_changes_between_members_as_percent_of_their_mean_size": null}}}, {"quantity": "shift from free Hhfac's O bonded to H and C, in eV", "methods_and_checks": ["Plane-wave PAW DFT in VASP 6.6.1, as the difference of total energies with and without a core hole, corrected on a surface for the hole's periodic images. Each functional takes the same structure, which r²SCAN+rVV10 in our DFT code relaxed, mostly from a learned potential's proposal. Each element's binding energies are tied to one measured line, so the functionals' agreement on their size shows little, and it's their changes between members that test them. The runs have a frozen core, and on our test molecules r²SCAN's 2p shifts of Al, Si, P and S were on average 6 to 7% larger than all-electron PySCF's, by up to 0.6 eV, and some metals' were off by as large a share or more. A small shift whose initial- and final-state parts nearly cancel can be off by a larger one. A member with unlike atoms of an element gives the sort that its note names. Unless the quantity names an element, that atom can be of another element from one member to the next, as the one that binds comes first. Outside metals each face has its own zero, its vacuum level, so a change of binding energy between faces includes that of their potentials, and spectra wouldn't show it as it stands. Members can differ in their site and coverage, and their own records have the known errors."], "members": [{"member": "bare GaAs(110)", "note": "1s of O in Hhfac, bonded to H and C; counted from free Hhfac's O bonded to H and C; its sort is unchecked against measurements", "r²SCAN": -3.08, "HSE06": -3.07, "PBEsol": -3.1}, {"member": "bare InP(110)", "note": "1s of O in Hhfac, bonded to H and C; counted from free Hhfac's O bonded to H and C; its sort is unchecked against measurements", "r²SCAN": -3.21, "HSE06": -3.25, "PBEsol": -3.24}, {"member": "bare In₀.₅Ga₀.₅As(110)", "note": "1s of O in Hhfac, bonded to H and C; counted from free Hhfac's O bonded to H and C; its sort is unchecked against measurements", "r²SCAN": -3.11, "HSE06": -3.14, "PBEsol": -3.16}], "agreement": {"margin": 0.1, "all methods": {"on_each_member's_sign": {"agree": 3, "disagree": 0}, "on_each_pair's_order": {"agree": 1, "disagree": 0, "too_close_to_tell": 2}}, "HSE06 against r²SCAN": {"on_each_member's_sign": {"agree": 3, "disagree": 0}, "on_each_pair's_order": {"agree": 1, "disagree": 0, "too_close_to_tell": 2}, "mean_difference": -0.02, "mean_absolute_difference_as_percent_of_the_mean_size": 0.9, "mean_absolute_difference_in_changes_between_members_as_percent_of_their_mean_size": null}, "PBEsol against r²SCAN": {"on_each_member's_sign": {"agree": 3, "disagree": 0}, "on_each_pair's_order": {"agree": 1, "disagree": 0, "too_close_to_tell": 2}, "mean_difference": -0.0333, "mean_absolute_difference_as_percent_of_the_mean_size": 1.1, "mean_absolute_difference_in_changes_between_members_as_percent_of_their_mean_size": null}}}, {"quantity": "shift from free Hhfac's C bonded to 3 F and C, in eV", "methods_and_checks": ["Plane-wave PAW DFT in VASP 6.6.1, as the difference of total energies with and without a core hole, corrected on a surface for the hole's periodic images. Each functional takes the same structure, which r²SCAN+rVV10 in our DFT code relaxed, mostly from a learned potential's proposal. Each element's binding energies are tied to one measured line, so the functionals' agreement on their size shows little, and it's their changes between members that test them. The runs have a frozen core, and on our test molecules r²SCAN's 2p shifts of Al, Si, P and S were on average 6 to 7% larger than all-electron PySCF's, by up to 0.6 eV, and some metals' were off by as large a share or more. A small shift whose initial- and final-state parts nearly cancel can be off by a larger one. A member with unlike atoms of an element gives the sort that its note names. Unless the quantity names an element, that atom can be of another element from one member to the next, as the one that binds comes first. Outside metals each face has its own zero, its vacuum level, so a change of binding energy between faces includes that of their potentials, and spectra wouldn't show it as it stands. Members can differ in their site and coverage, and their own records have the known errors."], "members": [{"member": "bare GaAs(110)", "note": "1s of C in Hhfac, bonded to 3 F and C; the mean of 1 at -2.18 and 1 at -2.34 in r²SCAN; counted from free Hhfac's C bonded to 3 F and C (the one at 298.76 eV in r²SCAN, 1.32, 1.34, 1.35 and 1.54 Å from its heavy neighbours) and free Hhfac's C bonded to 3 F and C (the one at 299.11 eV in r²SCAN, 1.34, 1.34, 1.34 and 1.52 Å from its heavy neighbours); its own record has a doubt; its sort is unchecked against measurements. At least one line's energy was slow to settle, probably as electrons drifted into a level that the hole pulls down, so every functional's value may include some or all of that transfer.", "r²SCAN": -2.26, "HSE06": -2.3, "PBEsol": -2.28}, {"member": "bare InP(110)", "note": "1s of C in Hhfac, bonded to 3 F and C; counted from free Hhfac's C bonded to 3 F and C (the one at 298.76 eV in r²SCAN, 1.32, 1.34, 1.35 and 1.54 Å from its heavy neighbours); its own record has a doubt; its sort is unchecked against measurements. Its energy was slow to settle, probably as electrons drifted into a level that the hole pulls down, so every functional's value may include some or all of that transfer. Of its like atoms that share a line, only the one with the hole gives the shift. They differ in the gas, so a step to another member can include a change of atom.", "r²SCAN": -2.09, "HSE06": -2.16, "PBEsol": -2.13}, {"member": "bare In₀.₅Ga₀.₅As(110)", "note": "1s of C in Hhfac, bonded to 3 F and C; counted from free Hhfac's C bonded to 3 F and C (the one at 298.76 eV in r²SCAN, 1.32, 1.34, 1.35 and 1.54 Å from its heavy neighbours); its own record has a doubt; its sort is unchecked against measurements. Its energy was slow to settle, probably as electrons drifted into a level that the hole pulls down, so every functional's value may include some or all of that transfer. Of its like atoms that share a line, only the one with the hole gives the shift. They differ in the gas, so a step to another member can include a change of atom.", "r²SCAN": -2.08, "HSE06": -2.13, "PBEsol": -2.13}], "agreement": {"margin": 0.1, "all methods": {"on_each_member's_sign": {"agree": 3, "disagree": 0}, "on_each_pair's_order": {"agree": 2, "disagree": 0, "too_close_to_tell": 1}}, "HSE06 against r²SCAN": {"on_each_member's_sign": {"agree": 3, "disagree": 0}, "on_each_pair's_order": {"agree": 2, "disagree": 0, "too_close_to_tell": 1}, "mean_difference": -0.0533, "mean_absolute_difference_as_percent_of_the_mean_size": 2.5, "mean_absolute_difference_in_changes_between_members_as_percent_of_their_mean_size": 16.7}, "PBEsol against r²SCAN": {"on_each_member's_sign": {"agree": 3, "disagree": 0}, "on_each_pair's_order": {"agree": 2, "disagree": 0, "too_close_to_tell": 1}, "mean_difference": -0.0367, "mean_absolute_difference_as_percent_of_the_mean_size": 1.7, "mean_absolute_difference_in_changes_between_members_as_percent_of_their_mean_size": 16.7}}}, {"quantity": "shift from free Hhfac's C bonded to H and 2 C, in eV", "methods_and_checks": ["Plane-wave PAW DFT in VASP 6.6.1, as the difference of total energies with and without a core hole, corrected on a surface for the hole's periodic images. Each functional takes the same structure, which r²SCAN+rVV10 in our DFT code relaxed, mostly from a learned potential's proposal. Each element's binding energies are tied to one measured line, so the functionals' agreement on their size shows little, and it's their changes between members that test them. The runs have a frozen core, and on our test molecules r²SCAN's 2p shifts of Al, Si, P and S were on average 6 to 7% larger than all-electron PySCF's, by up to 0.6 eV, and some metals' were off by as large a share or more. A small shift whose initial- and final-state parts nearly cancel can be off by a larger one. A member with unlike atoms of an element gives the sort that its note names. Unless the quantity names an element, that atom can be of another element from one member to the next, as the one that binds comes first. Outside metals each face has its own zero, its vacuum level, so a change of binding energy between faces includes that of their potentials, and spectra wouldn't show it as it stands. Members can differ in their site and coverage, and their own records have the known errors."], "members": [{"member": "bare GaAs(110)", "note": "1s of C in Hhfac, bonded to H and 2 C; counted from free Hhfac's C bonded to H and 2 C; its sort is unchecked against measurements", "r²SCAN": -2.79, "HSE06": -2.81, "PBEsol": -2.78}, {"member": "bare InP(110)", "note": "1s of C in Hhfac, bonded to H and 2 C; counted from free Hhfac's C bonded to H and 2 C; its sort is unchecked against measurements", "r²SCAN": -2.73, "HSE06": -2.76, "PBEsol": -2.71}, {"member": "bare In₀.₅Ga₀.₅As(110)", "note": "1s of C in Hhfac, bonded to H and 2 C; counted from free Hhfac's C bonded to H and 2 C; its sort is unchecked against measurements", "r²SCAN": -2.63, "HSE06": -2.63, "PBEsol": -2.63}], "agreement": {"margin": 0.1, "all methods": {"on_each_member's_sign": {"agree": 3, "disagree": 0}, "on_each_pair's_order": {"agree": 1, "disagree": 0, "too_close_to_tell": 2}}, "HSE06 against r²SCAN": {"on_each_member's_sign": {"agree": 3, "disagree": 0}, "on_each_pair's_order": {"agree": 1, "disagree": 0, "too_close_to_tell": 2}, "mean_difference": -0.0167, "mean_absolute_difference_as_percent_of_the_mean_size": 0.6, "mean_absolute_difference_in_changes_between_members_as_percent_of_their_mean_size": 18.7}, "PBEsol against r²SCAN": {"on_each_member's_sign": {"agree": 3, "disagree": 0}, "on_each_pair's_order": {"agree": 1, "disagree": 0, "too_close_to_tell": 2}, "mean_difference": 0.01, "mean_absolute_difference_as_percent_of_the_mean_size": 0.4, "mean_absolute_difference_in_changes_between_members_as_percent_of_their_mean_size": 12.5}}}, {"quantity": "shift from the substrate's own line, of a surface atom that the species has changed, in eV", "methods_and_checks": ["Plane-wave PAW DFT in VASP 6.6.1, as the difference of total energies with and without a core hole, corrected on a surface for the hole's periodic images. Each functional takes the same structure, which r²SCAN+rVV10 in our DFT code relaxed, mostly from a learned potential's proposal. Each element's binding energies are tied to one measured line, so the functionals' agreement on their size shows little, and it's their changes between members that test them. The runs have a frozen core, and on our test molecules r²SCAN's 2p shifts of Al, Si, P and S were on average 6 to 7% larger than all-electron PySCF's, by up to 0.6 eV, and some metals' were off by as large a share or more. A small shift whose initial- and final-state parts nearly cancel can be off by a larger one. A member with unlike atoms of an element gives the sort that its note names. Unless the quantity names an element, that atom can be of another element from one member to the next, as the one that binds comes first. Outside metals each face has its own zero, its vacuum level, so a change of binding energy between faces includes that of their potentials, and spectra wouldn't show it as it stands. Members can differ in their site and coverage, and their own records have the known errors."], "members": [{"member": "bare GaAs(110)", "note": "2p3/2 of surface Ga bonded to 3 As, and to O of the species; its sort is unchecked against measurements", "r²SCAN": 0.02, "HSE06": 0.02, "PBEsol": 0.01}, {"member": "bare InP(110)", "note": "3d5/2 of surface In bonded to 3 P, and to O of the species; its sort is unchecked against measurements", "r²SCAN": -0.2, "HSE06": -0.21, "PBEsol": -0.19}, {"member": "bare In₀.₅Ga₀.₅As(110)", "note": "3d5/2 of surface As bonded to 2 Ga and In, and to C of the species; its sort is unchecked against measurements", "r²SCAN": 0.71, "HSE06": 0.77, "PBEsol": 0.63}], "agreement": {"margin": 0.1, "all methods": {"on_each_member's_sign": {"agree": 2, "disagree": 0, "too_close_to_tell": 1}, "on_each_pair's_order": {"agree": 3, "disagree": 0}}, "HSE06 against r²SCAN": {"on_each_member's_sign": {"agree": 2, "disagree": 0, "too_close_to_tell": 1}, "on_each_pair's_order": {"agree": 3, "disagree": 0}, "mean_difference": 0.0167, "mean_absolute_difference_as_percent_of_the_mean_size": 7.5, "mean_absolute_difference_in_changes_between_members_as_percent_of_their_mean_size": 7.7}, "PBEsol against r²SCAN": {"on_each_member's_sign": {"agree": 2, "disagree": 0, "too_close_to_tell": 1}, "on_each_pair's_order": {"agree": 3, "disagree": 0}, "mean_difference": -0.0267, "mean_absolute_difference_as_percent_of_the_mean_size": 10.8, "mean_absolute_difference_in_changes_between_members_as_percent_of_their_mean_size": 9.9}}}]}